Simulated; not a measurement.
{"formula": "SrAuBi2", "space_group": "Cmcm", "property": "electric field gradients and quadrupole couplings", "method": {"name": "r²SCAN+rVV10", "program": "dft", "known_error": "These runs use's own PAW data, which differ from the ground state's."}, "notes": ["Spin–orbit coupling is left out, which can move the gradients at and beside Au and Bi. In our tests it moved some heavy elements' by next to nothing, and Bi's in Bi₂Se₃ by over half."], "caution": "Some of these results are doubtful; see the notes after them.", "values": {"sites": {"Sr1": {"Vzz_1e21_V_per_m2": 3.07, "asymmetry": 0.81, "isotope": "87Sr", "quadrupole_coupling_size_MHz": 22.6, "highest_NQR_line_MHz": 3.56}, "Sr2": {"Vzz_1e21_V_per_m2": 3.18, "asymmetry": 0.41, "isotope": "87Sr", "quadrupole_coupling_size_MHz": 23.5, "highest_NQR_line_MHz": 3.86}, "Au": {"Vzz_1e21_V_per_m2": 14.0, "asymmetry": 0.02, "isotope": "197Au", "quadrupole_coupling_size_MHz": 186, "highest_NQR_line_MHz": 92.8}, "Bi1": {"Vzz_1e21_V_per_m2": 10.4, "asymmetry": 0.03, "Vzz_axis": "along c (towards a neighbouring Au)", "isotope": "209Bi", "quadrupole_coupling_size_MHz": 106, "highest_NQR_line_MHz": 17.6}, "Bi2": {"Vzz_1e21_V_per_m2": -67.7, "asymmetry": 0.18, "Vzz_axis": "along a", "isotope": "209Bi", "quadrupole_coupling_size_MHz": 690, "highest_NQR_line_MHz": 115}, "Bi3": {"Vzz_1e21_V_per_m2": -48.4, "asymmetry": 0.29, "Vzz_axis": "at 53° to its shortest bond (to Au)", "isotope": "209Bi", "quadrupole_coupling_size_MHz": 494, "highest_NQR_line_MHz": 81.8}}}, "structure": {"cell": {"a": 4.674, "b": 18.858, "c": 10.957}, "sites": [["Sr", "4a", 0, 0, 0], ["Sr", "4c", 0, 0.1851, 0.25], ["Au", "8f", 0, 0.3606, 0.5435], ["Bi", "4c", 0, 0.384, 0.25], ["Bi", "4c", 0, 0.5483, 0.25], ["Bi", "8f", 0, 0.1984, 0.5813]], "relaxed_in": "r²SCAN+rVV10", "starting_structure": "a calculated one from the Alexandria database"}, "ground_state": {"method": "r²SCAN+rVV10", "program": "dft", "energy_above_hull_meV_per_atom": 92, "magnetic_order": "none"}, "notes_on_the_results": {"notes": ["The gradients are for atoms at rest. Vzz is the tensor's principal value of largest size. A coupling is the size of eQVzz/h, for the isotope's tabulated quadrupole moment Q (Stone, IAEA, INDC(NDS)-0833, 2021, and for Bi arXiv:2503.19488). A site's number counts its element's sites in the structure's order.", "By Löwdin's projections in the DFT code, Bi1's p orbital along the axis of Vzz holds 1.12 electrons, and the two across it 1.06 each on average; Bi2's p orbital along the axis of Vzz holds 1.41 electrons, and the two across it 1.10 each on average; Bi3's p orbital along the axis of Vzz holds 1.28 electrons, and the two across it 1.04 each on average. These counts move charge from anions to cations, so they compare only between sites with like neighbours, and to about 0.03 electron. In our tests such counts followed large changes of a gradient, but not always those of about 10%.", "The gradient at Au is less sure than the known error says. Those of linear gold(I) were 11 to 38% too small, and those of square-planar gold(III) up to 1.9 mm/s off, most of all where the measured one is near zero.", "At Sr1, Sr2 and Au, a coarser mesh of k-points may change the gradient by up to a quarter, or by 0.04 × 10²¹ V/m² where it is small.", "Where the asymmetry is near 1, Vzz's sign and axis say little."]}, "run_times": {"this_property": ["r²SCAN+rVV10 single point with electric field gradients (16 atoms, 450 k-points): 2.5 min on 4 vCPUs (Intel Xeon).", "r²SCAN+rVV10 single point with electric field gradients on a coarser k-mesh as a check (16 atoms, 270 k-points): 3.2 min on 4 vCPUs (Intel Xeon).", "r²SCAN+rVV10 single point (16 atoms, 270 k-points): 25 s on 16 vCPUs (AMD EPYC).", "Together these used 30 vCPU-minutes."]}}